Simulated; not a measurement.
{"series": "Ions by the loss of hmds from M(hmds), in the gas", "what_changes": "the central atom, M", "about": "These values are gathered from the members' own records, and the series may have further members that aren't given here. A pair of members is compared in the methods that have both. The methods disagree on it if two put it in opposite orders, each by more than any stated margin, and it's otherwise too close to tell if one is within that margin. Signs are counted likewise. A percentage is null where the mean size is within the margin. Agreement between methods doesn't show that they're right.", "quantities": [{"quantity": "the threshold at 0 K of dissociative attachment, with the electron on what is lost, in eV", "methods_and_checks": ["A threshold is the least energy that an electron has to bring for the parts at rest, with no barrier or resonance calculated, and a negative one means that the step gives out energy. Single points in PySCF, in a triple-zeta basis with diffuse functions (quadruple zeta for CCSD(T)), on ωB97X-D3(BJ) structures, with a shared spin–orbit shift and, unless the value is vertical, zero-point energy. A member may never have been made. Each ion has the lowest form that any start reached. Other isomers weren't searched for, and may lie lower. Thresholds of attachment aren't checked against measurements."], "members": [{"member": "e⁻ + In(hmds) → In + hmds⁻", "ωB97M-V": 0.89, "PBE0-D3(BJ)": 0.96, "r²SCAN-D4": 0.91, "B2GP-PLYP-D3(BJ)": 1.11}, {"member": "e⁻ + Ge(hmds) → Ge + hmds⁻", "note": "One determinant may give only part of the spin–orbit lowering of the free Ge, so thresholds that produce it may be too high.", "ωB97M-V": 1.13, "PBE0-D3(BJ)": 1.29, "r²SCAN-D4": 1.22, "B2GP-PLYP-D3(BJ)": 1.32}, {"member": "e⁻ + Sn(hmds) → Sn + hmds⁻", "note": "One determinant may give only part of the spin–orbit lowering of the free Sn, so thresholds that produce it may be too high.", "ωB97M-V": 0.61, "PBE0-D3(BJ)": 0.74, "r²SCAN-D4": 0.66, "B2GP-PLYP-D3(BJ)": 0.81}], "agreement": {"margin": 0.05, "all methods": {"on_each_member's_sign": {"agree": 3, "disagree": 0}, "on_each_pair's_order": {"agree": 3, "disagree": 0}}, "PBE0-D3(BJ) against ωB97M-V": {"on_each_member's_sign": {"agree": 3, "disagree": 0}, "on_each_pair's_order": {"agree": 3, "disagree": 0}, "mean_difference": 0.12, "mean_absolute_difference_as_percent_of_the_mean_size": 13.7, "mean_absolute_difference_in_changes_between_members_as_percent_of_their_mean_size": 17.3}, "r²SCAN-D4 against ωB97M-V": {"on_each_member's_sign": {"agree": 3, "disagree": 0}, "on_each_pair's_order": {"agree": 3, "disagree": 0}, "mean_difference": 0.0533, "mean_absolute_difference_as_percent_of_the_mean_size": 6.1, "mean_absolute_difference_in_changes_between_members_as_percent_of_their_mean_size": 13.5}, "B2GP-PLYP-D3(BJ) against ωB97M-V": {"on_each_member's_sign": {"agree": 3, "disagree": 0}, "on_each_pair's_order": {"agree": 3, "disagree": 0}, "mean_difference": 0.203, "mean_absolute_difference_as_percent_of_the_mean_size": 23.2, "mean_absolute_difference_in_changes_between_members_as_percent_of_their_mean_size": 5.8}}}, {"quantity": "the threshold at 0 K of dissociative ionisation, in eV", "methods_and_checks": ["A threshold is the least energy that an electron has to bring for the parts at rest, with no barrier or resonance calculated, and a negative one means that the step gives out energy. Single points in PySCF, in a triple-zeta basis with diffuse functions (quadruple zeta for CCSD(T)), on ωB97X-D3(BJ) structures, with a shared spin–orbit shift and, unless the value is vertical, zero-point energy. A member may never have been made. Each ion has the lowest form that any start reached. Other isomers weren't searched for, and may lie lower. The check that follows covers only the members that are marked as within it. On 16 measured thresholds of dissociative ionisation (of halomethanes, three hydrides and three carbonyls), ωB97M-V is off by a mean of 0.25 eV (2.1%), which passes the limit of 3% that was set beforehand, as do its trends."], "members": [{"member": "e⁻ + In(hmds) → In⁺ + hmds + 2 e⁻", "ωB97M-V": 9.26, "PBE0-D3(BJ)": 9.22, "r²SCAN-D4": 9.27, "B2GP-PLYP-D3(BJ)": 9.46}, {"member": "e⁻ + Ge(hmds) → Ge⁺ + hmds + 2 e⁻", "ωB97M-V": 11.39, "PBE0-D3(BJ)": 11.56, "r²SCAN-D4": 11.63, "B2GP-PLYP-D3(BJ)": 11.66}, {"member": "e⁻ + Sn(hmds) → Sn⁺ + hmds + 2 e⁻", "ωB97M-V": 10.26, "PBE0-D3(BJ)": 10.34, "r²SCAN-D4": 10.36, "B2GP-PLYP-D3(BJ)": 10.5}], "agreement": {"margin": 0.05, "all methods": {"on_each_member's_sign": {"agree": 3, "disagree": 0}, "on_each_pair's_order": {"agree": 3, "disagree": 0}}, "PBE0-D3(BJ) against ωB97M-V": {"on_each_member's_sign": {"agree": 3, "disagree": 0}, "on_each_pair's_order": {"agree": 3, "disagree": 0}, "mean_difference": 0.07, "mean_absolute_difference_as_percent_of_the_mean_size": 0.9, "mean_absolute_difference_in_changes_between_members_as_percent_of_their_mean_size": 9.9}, "r²SCAN-D4 against ωB97M-V": {"on_each_member's_sign": {"agree": 3, "disagree": 0}, "on_each_pair's_order": {"agree": 3, "disagree": 0}, "mean_difference": 0.117, "mean_absolute_difference_as_percent_of_the_mean_size": 1.1, "mean_absolute_difference_in_changes_between_members_as_percent_of_their_mean_size": 10.8}, "B2GP-PLYP-D3(BJ) against ωB97M-V": {"on_each_member's_sign": {"agree": 3, "disagree": 0}, "on_each_pair's_order": {"agree": 3, "disagree": 0}, "mean_difference": 0.237, "mean_absolute_difference_as_percent_of_the_mean_size": 2.3, "mean_absolute_difference_in_changes_between_members_as_percent_of_their_mean_size": 3.3}}}, {"quantity": "the threshold at 0 K of dissociative attachment, with the electron on what remains, in eV", "methods_and_checks": ["A threshold is the least energy that an electron has to bring for the parts at rest, with no barrier or resonance calculated, and a negative one means that the step gives out energy. Single points in PySCF, in a triple-zeta basis with diffuse functions (quadruple zeta for CCSD(T)), on ωB97X-D3(BJ) structures, with a shared spin–orbit shift and, unless the value is vertical, zero-point energy. A member may never have been made. Each ion has the lowest form that any start reached. Other isomers weren't searched for, and may lie lower. Thresholds of attachment aren't checked against measurements."], "members": [{"member": "e⁻ + In(hmds) → In⁻ + hmds", "note": "One determinant may give only part of the spin–orbit lowering of the free In⁻, so thresholds that produce it may be too high.", "ωB97M-V": 3.26, "PBE0-D3(BJ)": 3.02, "r²SCAN-D4": 2.9, "B2GP-PLYP-D3(BJ)": 3.5}, {"member": "e⁻ + Ge(hmds) → Ge⁻ + hmds", "ωB97M-V": 2.58, "PBE0-D3(BJ)": 2.42, "r²SCAN-D4": 2.24, "B2GP-PLYP-D3(BJ)": 2.78}, {"member": "e⁻ + Sn(hmds) → Sn⁻ + hmds", "ωB97M-V": 2.1, "PBE0-D3(BJ)": 1.93, "r²SCAN-D4": 1.74, "B2GP-PLYP-D3(BJ)": 2.32}], "agreement": {"margin": 0.05, "all methods": {"on_each_member's_sign": {"agree": 3, "disagree": 0}, "on_each_pair's_order": {"agree": 3, "disagree": 0}}, "PBE0-D3(BJ) against ωB97M-V": {"on_each_member's_sign": {"agree": 3, "disagree": 0}, "on_each_pair's_order": {"agree": 3, "disagree": 0}, "mean_difference": -0.19, "mean_absolute_difference_as_percent_of_the_mean_size": 7.2, "mean_absolute_difference_in_changes_between_members_as_percent_of_their_mean_size": 6.9}, "r²SCAN-D4 against ωB97M-V": {"on_each_member's_sign": {"agree": 3, "disagree": 0}, "on_each_pair's_order": {"agree": 3, "disagree": 0}, "mean_difference": -0.353, "mean_absolute_difference_as_percent_of_the_mean_size": 13.4, "mean_absolute_difference_in_changes_between_members_as_percent_of_their_mean_size": 1.7}, "B2GP-PLYP-D3(BJ) against ωB97M-V": {"on_each_member's_sign": {"agree": 3, "disagree": 0}, "on_each_pair's_order": {"agree": 3, "disagree": 0}, "mean_difference": 0.22, "mean_absolute_difference_as_percent_of_the_mean_size": 8.3, "mean_absolute_difference_in_changes_between_members_as_percent_of_their_mean_size": 3.4}}}]}